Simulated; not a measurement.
{"formula": "BaTe3", "space_group": "P-42_1m", "property": "point defect", "of": {"defect": "interstitial H"}, "method": {"name": "HSE06 supercell at one k-point, with the atoms held where r²SCAN+rVV10 left them after a search in PBEsol, and corrected for its size", "program": "VASP 6.6.1, with our DFT code for the band gap and the permittivities, and pydefect 0.10.1 for the correction", "known_error": "This sort of defect wasn't checked systematically, but donors' levels deeper than 0.1 eV were 0.3 eV from measured ones on average, and anion vacancies' 0.5 eV."}, "notes": ["Charges from +1 to −1 were calculated, in a supercell of 48 atoms whose images lie 11.3 Å apart. There, at one mean-value k-point, away from Γ, VASP relaxed 13 defect structures with PBEsol, and then, with r²SCAN+rVV10, the best at each charge that the defect held. A relaxation stops, often at its first step in the second functional, once it is predicted to gain under 4 meV more in the first or 8 meV in the second, and that gain is counted. One that runs out of steps may have up to 50 meV left. The size correction (after Kumagai and Oba) uses a static permittivity of 20 to 25 by axis.", "Only its likeliest places were calculated, so a lower one may have been missed. Only the nearest neighbours are listed, so longer bonds may be left out.", "The remaining notes are on the crystal's structure and ground state.", "Without spin–orbit coupling, a narrow gap in r²SCAN+rVV10 of a compound of Sb, Te, Hg or Tl can be too wide as well as too narrow."], "values": {"host_band_gap_eV": 1.5, "stable_charges": [1, -1], "transition_levels": [{"charges": "+1/-1", "above_valence_band_eV": 0.91, "below_conduction_band_eV": 0.59}]}, "structure": {"cell": {"a": 7.967, "c": 4.415}, "sites": [["Ba", "2a", 0, 0, 0], ["Te", "2c", 0, 0.5, 0.1175], ["Te", "4e", 0.2001, 0.7001, 0.4961]], "relaxed_in": "r²SCAN+rVV10", "starting_structure": "a calculated one from the Materials Project"}, "ground_state": {"method": "r²SCAN+rVV10", "program": "our DFT code", "energy_above_hull_meV_per_atom": 0, "magnetic_order": "none"}, "notes_on_the_results": {"notes": ["VASP then ran HSE06 on four of the defect's structures and on the perfect cell, with the atoms held. Those are the states that were stable in r²SCAN or might become so, and the hybrid hasn't tested any other charge. The valence-band top is the perfect cell's highest level, moved by r²SCAN's step from its k-point to the true top, and the gap of 1.5 eV is HSE06's by our DFT code. These values leave out spin–orbit coupling, which narrows the ground state's gap by 0.10 eV.", "As the Fermi level rises through the gap, the defect's charge goes from +1 to −1. (+1/−1) lies 0.91 eV above the valence-band top and 0.59 eV below the conduction-band bottom. It takes more than one electron at once (negative U), and there the charge 0 lies 0.12 eV higher.", "Counting from the valence-band top, the study from r²SCAN+rVV10's energies, in the same gap, has (+1/−1) at 0.91 eV.", "At a charge of +1, it has 1 Te at 1.69 Å. At a charge of −1, it has 1 Te at 1.73 Å."]}, "run_times": {"this_property": ["Our DFT code, r²SCAN single point, 2 runs (8 atoms): 7 s (45 k-points) and 15 s (160 k-points) on 4 vCPUs (AMD EPYC).", "Our DFT code, r²SCAN single point with band energies, 5 runs (8 atoms): from 9 s (45 k-points, bands at 13 k-points) to 17 s (45 k-points, bands at 41 k-points) on 4 vCPUs, summing to 69 s.", "Our DFT code, HSE06 single point with band energies (8 atoms, 54 k-points, bands at 6 k-points): 2.2 min on 16 vCPUs (AMD EPYC).", "Our DFT code, r²SCAN DFPT Γ-point phonons, permittivity and Born charges with their ground state (8 atoms, 80 k-points, further k-points of its own for the field's response): 3.0 min on 4 vCPUs (Intel Xeon 6975P-C).", "pydefect, finite-size charge corrections, 25 runs: 2 to 4 s each on 4 vCPUs (AMD EPYC), summing to 69 s.", "Its runs, timed or not, include those on the perfect crystal, and the semilocal search for the defect's structures."]}}